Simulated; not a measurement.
{"formula": "PaHTeS", "space_group": "R3m", "property": "electric field gradients and quadrupole couplings", "method": {"name": "r²SCAN+rVV10", "program": "dft", "known_error": "In our tests on 74 crystals, 83 quadrupole couplings of various elements lay typically 10% from the measured ones, and within 25% four times in five, though small ones can be far off."}, "notes": ["The gradients are for atoms at rest. Vzz is the tensor's principal value of largest size. A coupling is the size of eQVzz/h, for the isotope's tabulated quadrupole moment Q (Stone, IAEA, INDC(NDS)-0833, 2021). The gradients are calculated with harder PAW data than usual, which can change the gradients at elements other than Pa by about a tenth.", "Spin–orbit coupling is left out, which can move the gradients at and beside Pa and Te. In our tests it moved some heavy elements' by next to nothing, and Bi's in Bi₂Se₃ by over half.", "Our tests had no ²H.", "The remaining notes are on the crystal's structure and ground state.", "Few compounds of Pa have been made, so a missing competing phase is likelier than usual.", "Without spin–orbit coupling, a narrow gap in r²SCAN+rVV10 of a compound of Sb, Te, Hg or Tl can be too wide as well as too narrow.", "With spin–orbit coupling a gap in r²SCAN+rVV10 is usually too narrow, so it needn't be nearer the real one than the gap without."], "structure": {"cell": {"a": 3.907, "c": 20.263}, "sites": [["Pa", "3a", 0, 0, 0], ["H", "3a", 0, 0, 0.3394], ["Te", "3a", 0, 0, 0.7694], ["S", "3a", 0, 0, 0.5911]], "relaxed_in": "r²SCAN+rVV10", "starting_structure": "a calculated one from the Alexandria database"}, "values": {"sites": {"Pa": {"Vzz_1e21_V_per_m2": 21.8, "asymmetry": 0.0, "Vzz_axis": "along c"}, "H": {"Vzz_1e21_V_per_m2": -0.54, "asymmetry": 0.0, "isotope": "2H", "quadrupole_coupling_size_MHz": 0.038, "highest_NQR_line_MHz": 0.028}, "Te": {"Vzz_1e21_V_per_m2": -1.68, "asymmetry": 0.0}, "S": {"Vzz_1e21_V_per_m2": 0.62, "asymmetry": 0.0, "isotope": "33S", "quadrupole_coupling_size_MHz": 1.03, "highest_NQR_line_MHz": 0.516}}}, "ground_state": {"method": "r²SCAN+rVV10", "program": "dft", "energy_above_hull_meV_per_atom": 0, "magnetic_order": "none"}, "run_times": {"this_property": ["r²SCAN+rVV10 single point with electric field gradients (4 atoms, 500 k-points, 800 eV cutoff): 33 s on 4 vCPUs (AMD EPYC)."]}}